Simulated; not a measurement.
{"formula": "C14H10N4O6", "space_group": "P2_1/c", "property": "spin–orbit splittings at the band edges", "method": {"name": "r²SCAN with spin–orbit coupling", "program": "dft", "known_error": "In our tests on 11 semiconductors with no atom heavier than tellurium, r²SCAN's split-off energies were typically 5% under the measured ones (in Carrier and Wei, arXiv:cond-mat/0403409), while its gaps are usually too narrow, and its spin splittings have had only one test against measurement (Sakano et al., arXiv:1205.3005)."}, "notes": ["The bands, and so the gap, were made self-consistent with spin–orbit coupling, with no atom moved.", "The crystal has an inversion, which with time reversal keeps every level twofold, so no band's spins are split.", "Coordinates of k are in the reciprocal axes of the conventional cell."], "caution": "The crystal's structure or ground state is in some doubt; see the notes after the results.", "structure": {"cell": {"a": 4.772, "b": 9.325, "c": 14.889, "beta": 99.83}, "sites": [["C", "4e", 0.0177, 0, 0.2213], ["C", "4e", 0.0787, 0.0159, 0.3884], ["C", "4e", 0.0798, 0.5565, 0.2027], ["C", "4e", 0.1131, 0.536, 0.3659], ["C", "4e", 0.3099, 0.6514, 0.2142], ["C", "4e", 0.3415, 0.6303, 0.3755], ["C", "4e", 0.4423, 0.6887, 0.3013], ["H", "4e", 0.0408, 0.4915, 0.4249], ["H", "4e", 0.1981, 0.5718, 0.7317], ["H", "4e", 0.2866, 0.5202, 0.0505], ["H", "4e", 0.3813, 0.6992, 0.1558], ["H", "4e", 0.3824, 0.2363, 0.6875], ["O", "4e", 0.2868, 0.2283, 0.0239], ["O", "4e", 0.3328, 0.5186, 0.9003], ["O", "4e", 0.3583, 0.6404, 0.5311], ["N", "4e", 0.0691, 0.5188, 0.0424], ["N", "4e", 0.4809, 0.6695, 0.467]], "relaxed_in": "r²SCAN+rVV10", "starting_structure": "a measured one from the Crystallography Open Database"}, "values": {"r²SCAN_gap_without_the_coupling_eV": 1.92, "r²SCAN_gap_with_the_coupling_eV": 1.92, "valence_top_at": "Γ", "conduction_bottom_at": "zone-boundary point k = (0.5, 0, −0.5)", "valence_spin_splitting_meV": 0, "valence_spin_splitting_coefficient_α_eV_Å": 0, "conduction_spin_splitting_meV": 0, "conduction_spin_splitting_coefficient_α_eV_Å": 0}, "ground_state": {"method": "r²SCAN+rVV10", "program": "dft", "energy_above_hull_meV_per_atom": 412, "magnetic_order": "none"}, "notes_on_the_results": {"notes": ["Without the coupling, neither edge is a threefold level that lies clear of the other bands, so no split-off energy is given.", "The remaining notes are on the crystal's structure and ground state.", "Its volume ends 6% smaller than in the measured structure from which it began. The calculation leaves out thermal and zero-point expansion.", "In our tests on crystals of molecules, so narrow a gap in r²SCAN+rVV10 was typically 25 to 40% narrower than HSE06's, which may itself be too narrow."]}, "run_times": {"this_property": ["r²SCAN single point, 2 runs (68 atoms): 7 s (16 k-points) and 26 s (72 k-points) on 16 vCPUs.", "r²SCAN single point with band energies, 3 runs (68 atoms, 16 k-points): from 10 s (bands at 10 k-points) to 26 s (bands at 55 k-points) on 16 vCPUs, summing to 55 s.", "r²SCAN+SOC single point with band energies (68 atoms, 16 k-points, with a search for the band edges over many further k-points): 25 s on 16 vCPUs (AMD EPYC).", "Together these used 30 vCPU-minutes."]}}